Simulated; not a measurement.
{"formula": "ZnGeO3", "space_group": "C2/c", "property": "spin–orbit splittings at the band edges", "method": {"name": "r²SCAN with spin–orbit coupling", "program": "dft", "known_error": "In our tests on 11 semiconductors with no atom heavier than tellurium, r²SCAN's split-off energies were typically 5% under the measured ones (in Carrier and Wei, arXiv:cond-mat/0403409), while its gaps are usually too narrow, and its spin splittings have had only one test against measurement (Sakano et al., arXiv:1205.3005)."}, "notes": ["The bands, and so the gap, were made self-consistent with spin–orbit coupling, with no atom moved.", "The crystal has an inversion, which with time reversal keeps every level twofold, so no band's spins are split.", "Coordinates of k are in the reciprocal axes of the conventional cell.", "The remaining notes are on the crystal's structure and ground state.", "The gap in r²SCAN is typically 20 to 30% too narrow, by our tests."], "caution": "The crystal's structure or ground state is in some doubt; see the notes after the results.", "values": {"r²SCAN_gap_without_the_coupling_eV": 2.58, "r²SCAN_gap_with_the_coupling_eV": 2.58, "valence_top_at": "near k = (0.25, 0, −0.35)", "conduction_bottom_at": "Γ", "valence_spin_splitting_meV": 0, "valence_spin_splitting_coefficient_α_eV_Å": 0, "conduction_spin_splitting_meV": 0, "conduction_spin_splitting_coefficient_α_eV_Å": 0}, "structure": {"cell": {"a": 9.75, "b": 9.071, "c": 5.186, "beta": 102.93}, "sites": [["Zn", "4e", 0, 0.0948, 0.25], ["Zn", "4e", 0, 0.7357, 0.25], ["Ge", "8f", 0.1997, 0.4074, 0.2804], ["O", "8f", 0.1165, 0.0895, 0.6337], ["O", "8f", 0.117, 0.2567, 0.1129], ["O", "8f", 0.1411, 0.4332, 0.5813]], "relaxed_in": "r²SCAN", "starting_structure": "a calculated one from the Alexandria database"}, "ground_state": {"method": "r²SCAN", "program": "dft", "energy_above_hull_meV_per_atom": 35, "magnetic_order": "none"}, "notes_on_the_results": {"notes": ["Without the coupling, neither edge is a threefold level that lies clear of the other bands, so no split-off energy is given.", "The remaining notes are on the crystal's structure and ground state.", "The crystal's relaxation moved far from the starting structure.", "Another structure of this formula, one from the Materials Project in space group R-3, lies 19 meV per atom below the crystal."]}, "run_times": {"this_property": ["r²SCAN+SOC single point with band energies (20 atoms, 48 k-points, with a search for the band edges over many further k-points): 15 s on 16 vCPUs (AMD EPYC)."]}}